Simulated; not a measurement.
{"formula": "MnSbO4", "space_group": "I4_1md", "property": "electric field gradients and quadrupole couplings", "method": {"name": "r²SCAN+U (U = 1.7 eV on Mn)", "program": "dft", "known_error": "In our tests on 74 crystals, none a known magnet or with a U, 83 quadrupole couplings lay typically 10% from the measured ones, but small ones can be far off, and in four salts with nearly degenerate d orbitals Fe's Mössbauer splittings were mostly 1.6 to 3 times too large."}, "notes": ["The gradients are for atoms at rest. Vzz is the tensor's principal value of largest size. A coupling is the size of eQVzz/h, for the isotope's tabulated quadrupole moment Q (Stone, IAEA, INDC(NDS)-0833, 2021). A site's number counts its element's sites in the structure's order.", "Spin–orbit coupling is left out, which can move the gradients at and beside Sb. In our tests it moved some heavy elements' by next to nothing, and Bi's in Bi₂Se₃ by over half.", "The remaining notes are on the crystal's structure and ground state.", "In our tests on oxides, the gap in r²SCAN with a U missed measured ones by 0.5 eV on average, and was about as often too wide as too narrow.", "r²SCAN+U can choose the wrong magnetic order, or give one to a crystal that really has none."], "caution": "The crystal's structure or ground state is in some doubt; see the notes after the results.", "structure": {"cell": {"a": 6.464, "c": 6.311}, "sites": [["Mn", "4a", 0, 0, 0], ["Sb", "4a", 0, 0, 0.4839], ["O", "8b", 0, 0.202, 0.2487], ["O", "8b", 0, 0.1926, 0.7307]], "relaxed_in": "r²SCAN+U (U = 1.7 eV on Mn)", "starting_structure": "a calculated one from the Alexandria database"}, "values": {"sites": {"Mn": {"Vzz_1e21_V_per_m2": -3.83, "asymmetry": 0.58, "isotope": "55Mn", "quadrupole_coupling_size_MHz": 30.5, "highest_NQR_line_MHz": 8.65}, "Sb": {"Vzz_1e21_V_per_m2": -4.92, "asymmetry": 0.39, "Vzz_axis": "towards a neighbouring O", "isotope": "121Sb", "quadrupole_coupling_size_MHz": 64.6, "highest_NQR_line_MHz": 18.8}, "O1": {"Vzz_1e21_V_per_m2": -11.4, "asymmetry": 0.38, "isotope": "17O", "quadrupole_coupling_size_MHz": 7.03, "highest_NQR_line_MHz": 2.05}, "O2": {"Vzz_1e21_V_per_m2": -11.5, "asymmetry": 0.65, "isotope": "17O", "quadrupole_coupling_size_MHz": 7.11, "highest_NQR_line_MHz": 2.0}}}, "ground_state": {"method": "r²SCAN+U", "program": "dft", "energy_above_hull_meV_per_atom": 12, "magnetic_order": "ferromagnetic"}, "notes_on_the_results": {"notes": ["By Löwdin's projections, Sb's p orbital along the axis of Vzz holds 0.58 electrons, and the two across it 0.58 each on average. These counts move charge from anions to cations, so they compare only between sites with like neighbours, and to about 0.03 electron. In our tests an imbalance of under 0.2 electron followed the gradient poorly.", "The gradients are those of the magnetic state, whose order, uneven filling of the orbitals or slight distortion can give a site a gradient or an asymmetry that the structure's symmetry forbids. Where it makes a site's atoms differ, the largest is given. Vzz runs from −11.5 to −10.9 at O2. An NQR line leaves out the hyperfine field of that order, which would split it.", "The remaining notes are on the crystal's structure and ground state.", "The crystal lies 12 meV per atom above another structure of this formula, one built by analogy with a form of CrSbO₄, in space group Cmmm.", "The gap depends on the magnetic order: on the k-points of the final runs in r²SCAN+U, an order with opposed spins at +6.5 meV per Mn has a gap about 0.4 eV wider than the given order's.", "A distortion to a lower symmetry strains the crystal by up to 1.5% and shifts atoms by up to 0.04 Å, which is averaged out in the structure that is given.", "The electrons with a U may settle in several states, and this is the lowest that a search found in this cell.", "r²SCAN+U can leave a compound of trivalent Mn without a gap, and in another magnetic order, where the real one is an insulating antiferromagnet.", "The search for its ground state included starts in which octahedra of Mn had been given a Jahn–Teller distortion, and the lowest state came from those. Other distortions weren't searched for, so the crystal may be unstable against one.", "Its competing phases had fewer starts in their searches, so one with Mn may have a lower state too, which would raise the energy above the hull."]}, "run_times": {"this_property": ["r²SCAN+U single point with electric field gradients (12 atoms, 768 k-points, spin-polarised): 68 s on 16 vCPUs (Intel Xeon).", "r²SCAN+U single point (12 atoms, 768 k-points, spin-polarised): 1.8 min on 16 vCPUs (Intel Xeon).", "Together these used 47 vCPU-minutes."]}}